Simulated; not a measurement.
{"formula": "ZrAgB", "space_group": "Cmcm", "property": "optical response and colour of a metal", "method": {"name": "r²SCAN", "program": "dft", "known_error": "In our tests on 21 metals, its reflectance near 633 nm missed the measured one by 4 percentage points in the median, but by 19 to 28 in copper, TiN and AuAl₂, and in an earlier test by 38 in VN."}, "notes": ["The spectrum is that of independent particles, without local fields or spin–orbit coupling. The free electrons' damping isn't calculated, but taken as 0.1 eV. The transitions between bands are smeared by 0.1 eV, and their lifetimes, which would smooth peaks and dips, are left out.", "A reflectance is a flat surface's at normal incidence, and the colour is that of its mirror reflection in daylight. They and ε are means over polarisations. The film is free-standing and has that mean ε, and the sunlight is AM1.5G. The sphere is far smaller than the wavelength, and a value for a range is a mean over photon energy.", "r²SCAN puts the filled d bands of Ag too high, so any transitions from them begin too low, in a true metal by some tenths of an eV.", "The lowest plasmon is taken as the first energy at which ε₁ rises through zero with an ε₂ under 2, or under 5 if that zero is sharp. The strongest peak of energy loss can lie far higher. Over 8 eV ε₁ often grazes zero, so the plasmon can be many eV wide, and another zero could have counted. Its energy hasn't been tested against measurement."], "values": {"unscreened_plasma_energy_of_free_electrons_eV": 3.86, "least_unscreened_plasma_energy_over_polarisations_eV": 2.21, "polarisation_of_plasmon_and_onset": "along a", "lowest_plasmon_eV": 15.71, "interband_onset_eV": null, "reflectance_percent": {"450 nm": 46, "550 nm": 45, "633 nm": 48, "650 nm": 50}, "permittivity_at_633_nm": {"ε1": 2.9, "ε2": 17}, "interband_ε2": {"0.5 eV": 25, "0.75 eV": 21, "1 eV": 23, "1.25 eV": 27, "1.5 eV": 24, "2 eV": 16, "3 eV": 15, "5 eV": 9.0}, "colour_CIELAB": {"L*": 73, "a*": 2, "b*": 0, "C*": 2}, "sunlight_absorbed_by_an_opaque_piece_percent": 47, "daylight_through_a_10_nm_film_percent": 28, "width_of_hyperbolic_range_eV": 0.0, "absorption_of_a_small_sphere_in_water_um2_per_um3": {"400 to 700 nm": 15, "700 to 1350 nm": 5.5}, "mean_interband_ε2_from_800_to_2500_nm": 24}, "structure": {"cell": {"a": 3.581, "b": 15.096, "c": 3.207}, "sites": [["Zr", "4c", 0, 0.0881, 0.25], ["Ag", "4c", 0, 0.2969, 0.25], ["B", "4c", 0, 0.4727, 0.25]], "relaxed_in": "r²SCAN", "starting_structure": "a calculated one from the Alexandria database"}, "ground_state": {"method": "r²SCAN", "program": "dft", "energy_above_hull_meV_per_atom": 26, "magnetic_order": "none"}, "notes_on_the_results": {"notes": ["The free electrons' plasma energy is 3.86 eV (4.7 along a, 2.2 along b and 4.2 along c). The plasmon is given for light polarised along a, where the crystal conducts best. That polarisation's ε₁ first rises through zero at 2.04 eV, but with an ε₂ of 9.5 that is too damped to count as a plasmon. The lowest zero that is sharp, or has little loss, is the plasmon at 15.71 eV.", "Up to 8 eV, the mean ε₂ of the transitions between bands has local peaks of 28 at 1.3 eV and 9.3 at 5.4 eV. For light polarised along a, the ε₂ of the transitions between bands is already over 1 at 0.3 eV, the lowest energy that is looked at, so no onset is given. A clear window, in which it stays under 1 just above the plasmon, is looked for only where the plasmon lies under 5 eV.", "At 633 nm, by axis, ε is −1.7 + 9.9i along a, 5.5 + 25i along b and 4.9 + 15i along c. Depending on the polarisation, it reflects 46% along a, 54% along b and 45% along c, a contrast of 9 points.", "Between 0.5 and 5 eV, a small sphere of it in water absorbs with its most prominent peak at 4.44 eV, where its cross-section for each volume is 52 μm² per μm³ and ε is −0.69 + 6.3i for the polarisation that absorbs most. The sphere's plasmon needs ε₁ near −3.5 and a small ε₂.", "From 0.36 eV to 2.03 eV, ε₁ is negative for one polarisation and positive for another, and that is the widest of several such stretches. But to count as hyperbolic it has to be larger in size than ε₂ in both, and no such range is 0.05 eV wide. Within that stretch it comes nearest at 0.64 eV, where ε is −31 + 31i along a, 20 + 19i along b and −22 + 31i along c."]}, "run_times": {"this_property": ["r²SCAN single point with independent-particle optics (6 atoms, 672 k-points, 336-point k-mesh for the optics, 74 bands, k·p interpolation between the k-points): 55 s on 4 vCPUs (AMD EPYC)."]}}